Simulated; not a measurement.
{"formula": "HfFe4Cu", "space_group": "F-43m", "property": "optical response and colour of a metal", "method": {"name": "r²SCAN", "program": "dft", "known_error": "In our tests on 21 metals, its reflectance near 633 nm missed the measured one by 4 percentage points in the median, but by 19 to 28 in copper, TiN and AuAl₂, and in an earlier test by 38 in VN."}, "notes": ["The spectrum is that of independent particles, without local fields or spin–orbit coupling. The free electrons' damping isn't calculated, but taken as 0.1 eV. The transitions between bands are smeared by 0.1 eV, and their lifetimes, which would smooth peaks and dips, are left out.", "A reflectance is a flat surface's at normal incidence, and the colour is that of its mirror reflection in daylight. They and ε are means over polarisations. The film is free-standing and has that mean ε, and the sunlight is AM1.5G. The sphere is far smaller than the wavelength, and a value for a range is a mean over photon energy.", "These are the figures of the magnetic order that is given, and can change much with that order. The plasma energy and colour can be far off if the moments are false.", "The lowest plasmon is taken as the first energy at which ε₁ rises through zero with an ε₂ under 2, or under 5 if that zero is sharp. The strongest peak of energy loss can lie far higher. Over 8 eV ε₁ often grazes zero, so the plasmon can be many eV wide, and another zero could have counted. Its energy hasn't been tested against measurement.", "The remaining notes are on the crystal's structure and ground state.", "r²SCAN puts the magnetic metals Cr, Fe and Co too low in energy beside many of their compounds, so one that has been made can seem unstable, most of all where that element is among its competing phases.", "r²SCAN can give a metal moments that are too large, or that the real one lacks, and can choose the wrong order."], "structure": {"cell": {"a": 6.851}, "sites": [["Hf", "4a", 0, 0, 0], ["Fe", "16e", 0.6257, 0.6257, 0.6257], ["Cu", "4c", 0.25, 0.25, 0.25]], "relaxed_in": "r²SCAN", "starting_structure": "a calculated one from the Alexandria database"}, "values": {"unscreened_plasma_energy_of_free_electrons_eV": 3.56, "lowest_plasmon_eV": 10.68, "interband_onset_eV": null, "reflectance_percent": {"450 nm": 51, "550 nm": 60, "633 nm": 60, "650 nm": 61}, "permittivity_at_633_nm": {"ε1": -4.8, "ε2": 22}, "interband_ε2": {"0.5 eV": 64, "0.75 eV": 85, "1 eV": 50, "1.25 eV": 39, "1.5 eV": 34, "2 eV": 21, "3 eV": 13, "5 eV": 8.9}, "plasmonic_quality_−ε1/ε2_at_633_nm": 0.22, "colour_CIELAB": {"L*": 81, "a*": -3, "b*": 7, "C*": 7}, "sunlight_absorbed_by_an_opaque_piece_percent": 37, "daylight_through_a_10_nm_film_percent": 21, "absorption_of_a_small_sphere_in_water_um2_per_um3": {"400 to 700 nm": 16, "700 to 1350 nm": 4.0}, "mean_interband_ε2_from_800_to_2500_nm": 58}, "ground_state": {"method": "r²SCAN", "program": "dft", "energy_above_hull_meV_per_atom": 133, "magnetic_order": "ferromagnetic"}, "notes_on_the_results": {"notes": ["The mean ε₁ first rises through zero at 0.38 eV, but with an ε₂ of 64 that is too damped to count as a plasmon. The lowest zero that is sharp, or has little loss, is the plasmon at 10.68 eV.", "Up to 8 eV, the mean ε₂ of the transitions between bands has a local peak of 93 at 0.7 eV. It is already over 1 at 0.3 eV, the lowest energy that is looked at, so no onset is given. A clear window, in which it stays under 1 just above the plasmon, is looked for only where the plasmon lies under 5 eV.", "The absorption of a small sphere of it in water has no strong, clear peak between 0.5 and 5 eV, but rises to 60 μm² per μm³ by 5 eV. The sphere's plasmon needs ε₁ near −3.5 and a small ε₂."]}, "run_times": {"this_property": ["r²SCAN single point with independent-particle optics (6 atoms, 10×10×10 k-mesh, 111 bands, k·p interpolation between the k-points, spin-polarised): 2.3 min on 4 vCPUs (Intel Xeon)."]}}